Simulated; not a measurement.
{"material": "amorphous Al₃₄Ti₁₃Te₅₃ oxide", "nominal_atomic_percent": {"Al": 12.01, "O": 64.66, "Te": 18.73, "Ti": 4.59}, "how_its_cells_were_made": "The learned potential PET-MAD-S 1.6 cooled 6 melts of about 100 atoms (starting temperature 2800 to 3300 K) at 62 to 73 K/ps, with its pressure corrected to DFT's, to 45% of their starting temperature, and then to 300 K in a few ps. VASP, in r²SCAN+rVV10 without spin, then relaxed each glass's atoms and volume at 0 K. Springs kept the hot anions from pairing. So fast a quench leaves more disorder than a real glass has, and the composition may really crystallise or unmix.", "cell": "Number 3 of 6. One cell's values scatter about the glass's.", "atoms_in_the_cell": {"Al": 12, "O": 64, "Te": 18, "Ti": 5}, "structure": {"method": "A learned potential's quench, last relaxed in r²SCAN+rVV10 by our DFT code.", "cubic_cell_side_angstrom": 11.166, "positions_angstrom": {"Al": [[6.66, 7.97, 8.4], [4.99, 5.51, 2.98], [3.85, 9.16, 8.89], [3.96, 5.86, 8.42], [0.8, 5.56, 9.92], [6.26, 3.13, 4.63], [10.54, 0.49, 4.55], [0.63, 5.17, 5.35], [2.24, 0.84, 3.93], [10.06, 2.64, 10.31], [9.54, 3.29, 4.13], [7.9, 1.98, 8.11]], "O": [[10.37, 5.94, 10.77], [10.41, 8.73, 9.52], [5.86, 1.36, 3.13], [2.32, 4.88, 9.09], [1.08, 0.2, 5.07], [6.38, 2.09, 9.02], [3.11, 7.57, 8.8], [1.3, 9.37, 7.32], [0.6, 6.89, 8.68], [3.84, 2.98, 10.55], [0.72, 10.24, 0.34], [6.44, 6.54, 2.81], [7.78, 0.61, 7.02], [7.22, 10.83, 1.46], [7.87, 2.77, 4.04], [1.1, 3.76, 6.31], [10.23, 1.45, 0.45], [5.33, 2.06, 5.72], [7.21, 4.77, 8.88], [8.54, 0.17, 3.65], [10.04, 1.95, 5.62], [2.57, 8.32, 5.46], [8.22, 3.39, 7.0], [2.89, 9.64, 1.72], [6.28, 2.39, 0.87], [7.1, 9.11, 7.13], [6.19, 4.6, 5.69], [9.68, 8.6, 3.25], [5.56, 8.92, 9.39], [10.62, 2.07, 3.33], [8.82, 3.77, 10.75], [2.97, 2.36, 4.36], [6.22, 8.53, 0.76], [1.07, 5.2, 3.68], [1.78, 6.15, 0.17], [9.8, 10.24, 5.47], [9.59, 9.44, 0.82], [4.71, 4.15, 8.26], [3.42, 10.71, 4.26], [6.39, 10.43, 4.98], [3.22, 10.29, 10.05], [1.95, 1.05, 2.22], [3.95, 5.82, 4.35], [4.58, 5.95, 10.14], [8.0, 10.19, 10.03], [9.59, 4.56, 2.83], [4.29, 8.13, 3.46], [5.46, 3.85, 3.21], [5.78, 6.58, 7.69], [10.98, 10.92, 2.81], [3.92, 9.67, 7.2], [4.04, 5.5, 1.52], [3.02, 0.91, 6.78], [4.25, 0.57, 1.04], [10.06, 4.49, 5.43], [1.72, 1.52, 10.84], [9.67, 5.5, 8.32], [0.4, 3.63, 9.91], [3.22, 6.24, 6.75], [9.43, 1.81, 8.92], [0.68, 3.61, 1.46], [7.42, 6.05, 0.25], [0.55, 6.69, 6.15], [8.18, 7.35, 9.08]], "Te": [[7.34, 5.26, 7.01], [0.02, 5.26, 2.13], [6.37, 10.27, 10.95], [10.44, 3.25, 6.94], [4.4, 9.89, 2.84], [4.24, 7.33, 5.37], [3.55, 6.79, 0.28], [7.55, 7.33, 1.56], [6.22, 10.79, 6.81], [10.1, 10.37, 10.37], [11.12, 9.24, 2.04], [5.69, 3.69, 9.82], [2.24, 2.89, 9.46], [7.64, 1.4, 2.27], [4.65, 2.34, 1.83], [8.4, 9.58, 4.47], [9.94, 7.44, 8.11], [3.55, 2.59, 6.14]], "Ti": [[2.44, 10.23, 6.23], [2.56, 11.08, 0.34], [0.34, 1.8, 1.73], [8.75, 5.43, 10.15], [1.77, 7.52, 7.21]]}}, "density": {"method": "The volume that VASP's r²SCAN+rVV10 gave after the learned potential's quench.", "known_error": "It was 4% from the measured density (root mean square) in 45 oxide glasses and dense films.", "g_per_cm3": 4.63}, "thermal_conductivity": {"method": "Calculated by the harmonic theory of Allen and Feldman, in r²SCAN+rVV10 without spin, by our plane-wave PAW DFT code. That relaxed the cell's atoms again at its volume, to 0.003 eV/Å, and found its force constants by perturbation theory, at 500 eV and Γ. They were interpolated to 4×4×4 wavevectors, with the long-ranged forces of the Born charges. A mode's diffusivity sums its couplings to the others by the heat flux, and we gave that sum's delta function a Gaussian's standard deviation of 1.2 meV, which is four spacings of the lower half of the modes. The modes have Bose–Einstein statistics, and the structure is frozen at every temperature. Anharmonicity, the long free paths of sound waves, any electrons' heat and a film's interfaces are left out.", "known_error": "It usually reads low, and it failed its check on films. For about 55 bulk oxide glasses at room temperature, it gave a median 0.8 of the measured value, and 0.65 to 1.1 for eight in ten. About a quarter of those were measured as diffusivities, which we multiplied by our own heat capacities. For 19 oxide and nitride films the median was 0.8 too, but that range was 0.5 to 1.6, and it predicted the changes between one laboratory's films no better than assuming none. In–Zn and In–Ga–Zn oxides read 0.45 to 0.75, and no oxide of Hf or Zr could be checked. Other temperatures are nearly unchecked, and the cold values can be much lower still, as Si₃N₄'s was at 100 K.", "at_300_k_w_per_m_k": 0.641, "along_x_y_and_z_at_300_k_w_per_m_k": [0.668, 0.624, 0.63], "by_temperature_w_per_m_k": {"100 K": 0.321, "150 K": 0.442, "200 K": 0.53, "250 K": 0.594, "300 K": 0.641, "400 K": 0.701, "500 K": 0.736, "600 K": 0.757}}, "dielectric_response": {"method": "Perturbation theory in r²SCAN+rVV10 by our DFT code, on a shifted 2×2×2 mesh, with the ions' part from the harmonic modes at Γ. One soft mode can dominate that part in a cell.", "known_error": "These weren't themselves checked against measurements. In 356 oxide cells both constants were a median 2% above those of a method in VASP, whose static constant erred by about 25% against measured oxides. That one was 1.6 to 1.8 times too high for five of nine films with much La or Zr, and only 0.4 to 0.6 of the four highest measured constants, those of Nb₂O₅, SrTa₂O₆, LaLuO₃ and a bismuth borate.", "electronic_dielectric_constant": 4.01, "static_dielectric_constant": 14.4, "mean_born_charges_e": {"Al": 3.07, "O": -2.08, "Te": 4.05, "Ti": 4.68}}, "run_times": ["r²SCAN+rVV10 relaxation, perturbation theory with a field and Allen–Feldman sums in our DFT code (99 atoms): 599 s on 16 vCPUs (AMD EPYC)."]}